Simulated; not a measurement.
{"formula": "MgInGaF6", "space_group": "P312", "property": "piezoelectric response", "method": {"name": "r²SCAN, from the Berry phases and stresses of strained cells, the Born charges and the vibrations at Γ, at 0 K", "program": "dft", "known_error": "In our tests of r²SCAN on three crystals like wurtzite, d₃₃ was 2 to 20% from the measured one, and a soft crystal's coefficients, or those whose electrons' and atoms' parts largely cancel, can be much further off."}, "notes": ["The coefficients are the independent ones of one domain, in Voigt's notation, with x along a and y in the plane of a and b. e is for a held strain, and d for a free crystal. Both change sign in the inverted crystal.", "The remaining notes are on the crystal's structure and ground state.", "The gap of a halide in r²SCAN is typically 25 to 35% too narrow, by our tests."], "structure": {"cell": {"a": 5.213, "c": 5.99}, "sites": [["Mg", "1a", 0, 0, 0], ["In", "1d", "1/3", "2/3", 0.5], ["Ga", "1e", "2/3", "1/3", 0], ["F", "6l", 0.3464, 0.0515, 0.823]], "relaxed_in": "r²SCAN", "starting_structure": "a calculated one from the Alexandria database"}, "values": {"largest_longitudinal_e_C_per_m2": 0.12, "largest_longitudinal_d_pC_per_N": 2.8, "largest_shear_d_pC_per_N": 5.6, "size_of_hydrostatic_d_pC_per_N": 0.0, "largest_longitudinal_g_mV_m_per_N": 35.0, "largest_thickness_coupling_k2_percent": 0.2, "largest_shear_thickness_coupling_k2_percent": 0.8, "largest_clamped_film_e31f_C_per_m2": 0.18, "largest_harvesting_figure_GPa": 0.42, "e_C_per_m2": {"e14": -0.03, "e22": -0.12}, "d_pC_per_N": {"d14": -0.5, "d22": -2.8}, "elastic_constants_GPa": {"C11": 85.1, "C12": 43.0, "C13": 25.7, "C33": 45.6, "C44": 10.1, "C15": 3.7}}, "ground_state": {"method": "r²SCAN", "program": "dft", "energy_above_hull_meV_per_atom": 34, "magnetic_order": "none"}, "notes_on_the_results": {"notes": ["The longitudinal e is largest in size along the lattice's [1 −1 0], at −0.12 C/m². Of that, −0.02 comes from the electrons with the atoms held, and −0.10 from the atoms' shifts, to which the vibration at 349 cm⁻¹ (99% F, by kinetic energy) gives −0.08.", "A plate's most nearly longitudinal thickness vibration has a coupling k² of up to 0.2%, with the plate's normal along the lattice's [1 −1 0]. Along it, the static permittivity with the cell held is 8.9, and the stiffness against stretching is 85 GPa. A shear thickness vibration's k² is up to 0.8%, with the normal along a. Its motion is along (x, y, z) = (0.00, 1.00, 0.00), with an e of 0.12 C/m² in size and a stiffness at zero field of 21.1 GPa. The static permittivity along that normal is 8.9.", "In a film that its substrate holds in the plane, the transverse coefficient e₃₁,f, which is the charge on its faces for a stretch in the plane, is up to 0.18 C/m² in size, with the film's normal along the lattice's [1 −1 0]. With that normal, e₃₁,f is +0.18 C/m² for a stretch along (x, y, z) = (0.50, 0.86, −0.14), against +0.03 for one across that. Of the +0.18, +0.03 comes from the electrons with the atoms held, and +0.15 from the atoms' shifts, to which the vibration at 349 cm⁻¹ (99% F, by kinetic energy) gives +0.08. The harvesting figure e₃₁,f²/ε is up to 0.42 GPa, with the normal along the lattice's [1 −1 0], where the film's relative permittivity is 8.9.", "In size, the largest longitudinal d is 2.8 pC/N, along the lattice's [1 −1 0]. The largest voltage coefficient g of a plate with electrodes on its faces, which is d over the free crystal's permittivity, both along its normal, is 35.0 mV m/N, along the lattice's [1 −1 0]. The largest shear coefficient of any cut is 5.6 pC/N in size, with the field along (x, y, z) = (−1.00, 0.00, 0.04), and the shear in a plane that contains the field. The crystal isn't polar, so an equal pressure on all sides gives no polarisation."]}, "run_times": {"this_property": ["r²SCAN DFPT Γ-point phonons, permittivity and Born charges with their ground state (9 atoms, 81 k-points, further k-points of its own for the field's response): 20 s on 16 vCPUs (AMD EPYC).", "r²SCAN single point with Berry-phase polarisation, 5 runs (9 atoms, 5×5×5 k-mesh): 9 to 13 s each on 4 vCPUs (AMD EPYC), summing to 58 s.", "Together these used 9.2 vCPU-minutes."]}}